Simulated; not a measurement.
{"formula": "CaSn5", "space_group": "Cmmm", "property": "electric field gradients and quadrupole couplings", "method": {"name": "r²SCAN", "program": "dft", "known_error": "In our tests on 74 crystals, 83 quadrupole couplings of various elements lay typically 10% from the measured ones, and within 25% four times in five, though small ones can be far off."}, "notes": ["The gradients are for atoms at rest. Vzz is the tensor's principal value of largest size. A coupling is the size of eQVzz/h, for the isotope's tabulated quadrupole moment Q (Stone, IAEA, INDC(NDS)-0833, 2021). A site's number counts its element's sites in the structure's order.", "Spin–orbit coupling is left out, which can move the gradients at and beside Sn. In our tests it moved some heavy elements' by next to nothing, and Bi's in Bi₂Se₃ by over half.", "The remaining notes are on the crystal's structure and ground state.", "r²SCAN puts grey tin, the reference for Sn, about 0.1 eV per atom too far below white tin, the metal (against the real difference in Mehl et al., arXiv:2010.07168). So a metal's formation energy can be about 0.1 eV too high for each Sn atom, as our fit to measured intermetallics also finds, with a wide scatter. That changes its energy above the hull only where elemental Sn is a competing phase."], "caution": "Some of these results are doubtful; see the notes after them.", "structure": {"cell": {"a": 4.288, "b": 11.965, "c": 6.517}, "sites": [["Ca", "2a", 0, 0, 0], ["Sn", "2d", 0, 0, 0.5], ["Sn", "8n", 0, 0.3385, 0.2635]], "relaxed_in": "r²SCAN", "starting_structure": "a calculated one from the Alexandria database"}, "values": {"sites": {"Ca": {"Vzz_1e21_V_per_m2": 1.47, "asymmetry": 0.78, "Vzz_axis": "along b", "isotope": "43Ca", "quadrupole_coupling_size_MHz": 1.45, "highest_NQR_line_MHz": 0.291}, "Sn1": {"Vzz_1e21_V_per_m2": -16.7, "asymmetry": 0.12}, "Sn2": {"Vzz_1e21_V_per_m2": 7.72, "asymmetry": 0.01}}}, "ground_state": {"method": "r²SCAN", "program": "dft", "energy_above_hull_meV_per_atom": 127, "magnetic_order": "none"}, "notes_on_the_results": {"notes": ["At Sn1 and Sn2, a coarser mesh of k-points may change the gradient by up to a quarter, or by 0.04 × 10²¹ V/m² where it is small.", "The remaining notes are on the crystal's structure and ground state.", "The crystal's relaxation began in space group C2/m with 6 atoms in the primitive cell, and ended within 0.03 Å of the higher symmetry of space group Cmmm."]}, "run_times": {"this_property": ["r²SCAN single point with electric field gradients, 2 runs (6 atoms): 6 s (1,120 k-points) and 22 s (2,352 k-points) on 16 vCPUs."]}}